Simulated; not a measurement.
{"film": "amorphous HfSiO₄", "gas": "HBr", "bond": "Si–O", "reaction": "Si–O + HBr → Si–Br + H–O", "method": "Plane-wave PAW DFT in VASP 6.6.1, at Γ, in fixed periodic cells with one molecule and no spin. The learned potential PET-MAD, with D3(BJ), proposed paths from each bond's roomiest sides, chose the bonds that DFT repeats, and chose the optimiser's steps. r²SCAN+rVV10 converged every minimum and saddle on its own forces at 400 eV, and relaxed down both sides of each saddle. Vibrations, and the energies that an outcome or a doubt quotes, are also at those settings. The other energies are single points at those structures, at 600 eV and with harder PAW datasets for most non-metals, in r²SCAN+rVV10, r²SCAN, rev-vdW-DF2 and PBE0-D3(BJ), of which the last three may prefer other structures. The top and the products were also tried as a triplet and with opposed spins, in r²SCAN+rVV10.", "cells": "The film is modelled by 6 periodic cells, with no surface, which were chosen from 8 for a low energy, a wide gap and few dangling bonds. First the learned potential PET-MAD-S 1.6 quenched them from the melt at a median of about 70 K/ps, with springs to keep hot anions from pairing. r²SCAN, in an earlier build of our DFT code, then aged each by keeping whichever of over 100 local disturbances lowered it, and r²SCAN+rVV10 relaxed it to zero stress. This record uses 3 of them, with their atoms relaxed again in VASP.", "atoms_in_a_cell": {"Hf": 18, "O": 72, "Si": 18}, "check_against_measurements": "These reactions missed our check against the literature, which is thin, and covers only H₂O and H₂ at Si–O, Ge–O, Si–Si and Si–N. With zero-point energies, r²SCAN+rVV10's lowest energies of reaction were 0.5 to 1.6 eV under four measured enthalpies, in silica, a sodium silicate and amorphous silicon, with one sign right. That mean error of 1.1 eV, or 530% of their size, misses both our first mark of 35% and the looser 0.3 eV that replaced it. Looking afterwards, we found each measured value between our lowest and typical ones, so these quickly made cells' most strained bonds are probably weaker than those that such measurements see. Only two of three measured orders were right, as H₂ came out harder to free from silicon than from its nitride. Two barriers met their mark of 25% on average, which says little: H₂'s release from silicon was 36% too high, and SiO₂'s typical barrier for H₂O matched a value that a model only extrapolates from the growth of cracks.", "known_errors": "In 14 such reactions of small molecules, all four functionals put the top too low against CCSD(T), by 0.16 to 0.23 eV on average (12 to 18%). So their agreement doesn't bound the error, and a rate may be 10³ to 10⁴ times too high at 25 °C, though tunnelling would raise the true one. Their energies of reaction were 0.03 to 0.05 eV off (4 to 8%). At 26 bonds in films, none of them a sulphide or selenide, our second DFT code agreed in r²SCAN+rVV10 to about 0.01 eV (1 to 2%). So did a 2×2×2 mesh, but for In₂O₃ and silicon's Si–Si, where it was 0.05 to 0.08 eV higher (3 to 13%). The search can miss the molecule's lowest pose near a bond, which leaves a barrier too low. The rest is by the learned potential. In a cell twice as wide, tops moved by 0.05 eV on average (3%) and products by 0.08 eV (13%), mostly down. The choice of random bonds leaves a typical value unsure by about 0.2 eV (11% of a top, and 27% of an energy of reaction), and a lowest value depends on these cells' few most strained bonds. The search is less sure in a film with a metal. In three of six such cases, twice the effort found a top or products 0.3 to 0.4 eV lower (about half the lowest values' mean size). It moved medians by up to 0.4 eV (45% of their mean size) for H₂O, and by up to 1.9 eV (160%) for HBr in Al₂O₃, so a large molecule's typical values in a dense film mean little.", "definitions": "The molecule H–Y splits across one of the film's bonds M–X, to give M–Y and X–H. Here M is Si, X is O, and Y is the molecule's Br. In a silicate X may have no second Si, so that the reaction there cuts no bridge between two Si. Energies over the free gas include the strain of making room in a cell of fixed volume, which a surface would spare, and which can outweigh the bonds' own energies in a dense film or for a large molecule. The molecule reacts alone, inside the film. A second molecule, a surface, a charge or a radical can lower the barrier greatly. Other reactions, as where H goes to an atom that isn't bonded to M, weren't searched, and may be easier or end lower. These products too may lie lower once they have moved further apart. The top is the path's highest saddle, and the barrier counts from the lowest minimum found before it, which is usually the intact molecule near the bond or bound to M. Its way through the film to that minimum isn't included, and may be the slower step. The potential also proposed other forms of the molecule and of the products near the path's two ends, and the ways between those and the path weren't followed. The energy of reaction is that of the products' lowest form found. Where the film relaxed lower once the gas was taken away, energies count from that. Rates are for one bond, by harmonic transition-state theory, with no tunnelling or back reaction. Only the molecule, M, X and X's own H vibrate, none more softly than 60 cm⁻¹. A prefactor goes with the barrier as given, and so holds the zero-point term. The rate at 1 bar is the rate once there times the chance that a molecule is there, in equilibrium with an ideal gas, and free energies have each gas at 1 bar. The film needn't last at these temperatures.", "search": "The cells have 217 such bonds. The potential searched 24 at random, and 24 more whose tops or products were their cell's lowest in a quicker look at the rest. At the random ones it found products that didn't last at 10, a saddle at 9, the molecule splitting at another bond first at 3, other bonds reacting too or instead at 1 and no path at 1. Those counts aren't DFT's.", "summary_eV": {"the lowest top over the free gas": {"r²SCAN+rVV10": 0.28, "r²SCAN": 0.67, "rev-vdW-DF2": 0.44, "PBE0-D3(BJ)": 0.26, "note": "Of the 5 bonds studied, the molecule splits at another bond first at 2. M and X stay bonded. The path's stretches weren't all joined by saddles' own descents, so it may have a further hump."}, "the barrier at the bond with the lowest top": {"r²SCAN+rVV10": 0.55, "r²SCAN": 0.55, "rev-vdW-DF2": 0.45, "PBE0-D3(BJ)": 0.57, "note": "Of the 5 bonds studied, the molecule splits at another bond first at 2. It counts from a minimum at which the reaction has already begun. M and X stay bonded. The path's stretches weren't all joined by saddles' own descents, so it may have a further hump."}, "the lowest energy of reaction": {"r²SCAN+rVV10": -0.48, "r²SCAN": -0.08, "rev-vdW-DF2": -0.31, "PBE0-D3(BJ)": -0.59, "note": "M and X stay bonded."}, "a typical top over the free gas": {"note": "Of the 3 typical bonds studied, the molecule splits at another bond first at 2."}, "a typical barrier": {"note": "Of the 3 typical bonds studied, the molecule splits at another bond first at 2."}, "a typical energy of reaction": {"r²SCAN+rVV10": 1.02, "r²SCAN": 1.45, "rev-vdW-DF2": 1.05, "PBE0-D3(BJ)": 1.01, "note": "It's over 3 bonds. The potential found a path of this reaction's own at only 9 of 24 random bonds. M and X stay bonded at 1 of them."}}, "methods_agree_on": {"the sign of the lowest energy of reaction": true, "the sign of a typical energy of reaction": true, "the order of the bonds' tops": true, "the order of their energies of reaction": false}, "bonds": [{"cell": 1, "atoms_M_and_X": [100, 30], "chosen_for": "being typical", "outcome": "The path has one saddle. With the rest of the film held, the reacting atoms have no unstable vibration at the top, so their softest stands in for it, and any rate is rougher.", "over_the_free_gas_and_the_bare_film_eV": {"before the top": {"r²SCAN+rVV10": 0.18, "r²SCAN": 0.58, "rev-vdW-DF2": 0.31, "PBE0-D3(BJ)": 0.13}, "top": {"r²SCAN+rVV10": 2.05, "r²SCAN": 2.46, "rev-vdW-DF2": 2.06, "PBE0-D3(BJ)": 2.01}, "products": {"r²SCAN+rVV10": 0.69, "r²SCAN": 1.15, "rev-vdW-DF2": 0.53, "PBE0-D3(BJ)": 0.78}}, "barrier_eV": {"r²SCAN+rVV10": 1.87, "r²SCAN": 1.88, "rev-vdW-DF2": 1.75, "PBE0-D3(BJ)": 1.87}, "r²SCAN+rVV10": {"zero-point_energies_to_add_eV": {"before the top": 0.07, "top": 0.09, "products": 0.15}, "bare_film": {"M's_neighbours_Å": "O 1.60, O 1.62, O 1.62, O 1.63", "X's_neighbours_Å": "Si 1.62, Si 1.62", "angles_at_X_from_M_degrees": [138], "distances_Å": {"M–X": 1.62}, "Bader_charges": {"M": 3.26, "X": -1.63}, "gap_at_Γ_eV": {"r²SCAN+rVV10": 4.64, "PBE0-D3(BJ)": 6.57}}, "before the top": {"distances_Å": {"M–X": 1.62, "M–Y": 3.98, "Y–H": 1.42, "X–H": 2.69}, "Bader_charges": {"M": 3.26, "X": -1.64, "Y": -0.13, "H": 0.16}, "Y's_neighbours_Å": "H 1.42", "gap_at_Γ_eV": {"r²SCAN+rVV10": 3.74, "PBE0-D3(BJ)": 5.38}}, "top": {"distances_Å": {"M–X": 1.82, "M–Y": 2.68, "Y–H": 1.93, "X–H": 1.04}, "Bader_charges": {"M": 3.16, "X": -1.55, "Y": -0.6, "H": 0.62}, "gap_at_Γ_eV": {"r²SCAN+rVV10": 3.16, "PBE0-D3(BJ)": 4.76}}, "products": {"distances_Å": {"M–X": 3.48, "M–Y": 2.2, "Y–H": 2.53, "X–H": 0.97}, "Bader_charges": {"M": 3.13, "X": -1.47, "Y": -0.68, "H": 0.67}, "Y's_neighbours_Å": "Si 2.20", "other_bonds_changed": {"made": {"Hf–O(X)": 1, "Hf–O": 2, "O–Si": 1}, "parted": {"Hf–O": 1}}, "gap_at_Γ_eV": {"r²SCAN+rVV10": 4.24, "PBE0-D3(BJ)": 5.96}}, "atoms_about_M_at_the_top_Å": "Si(M) 0.00 0.00 0.00; O -0.11 1.19 1.06; O 0.11 0.75 -1.44; O 1.51 -0.67 0.02; O(X) -0.66 -1.43 0.91; H(H) -1.46 -1.65 0.28; Br(Y) -2.33 -0.67 -1.14; Si 2.92 -0.02 -0.44; Si -1.07 -1.78 2.52; O -1.10 -0.32 3.20; O -3.11 0.47 1.48; O -2.58 -2.31 2.45; O -0.13 -2.99 3.01; O -1.23 -4.12 0.31; O -3.48 -2.29 -3.36", "rates": {"25 °C": {"log10_prefactor_per_s": 11.8, "log10_rate_once_there_per_s": -19.8, "log10_rate_at_1_bar_per_s": -31.5, "its_range_over_the_methods": [-38.4, -30.8], "free_energy_of_reaction_eV": 1.3}, "400 °C": {"log10_prefactor_per_s": 11.9, "log10_rate_once_there_per_s": -2.1, "log10_rate_at_1_bar_per_s": -11.4, "its_range_over_the_methods": [-14.5, -11.1], "free_energy_of_reaction_eV": 1.9}, "900 °C": {"log10_prefactor_per_s": 11.9, "log10_rate_once_there_per_s": 3.9, "log10_rate_at_1_bar_per_s": -4.5, "its_range_over_the_methods": [-6.2, -4.3], "free_energy_of_reaction_eV": 2.66}}}}, {"cell": 1, "atoms_M_and_X": [106, 34], "chosen_for": "being typical", "no_result": "r²SCAN+rVV10 gave no result here. The products fell back."}, {"cell": 2, "atoms_M_and_X": [92, 51], "chosen_for": "being typical", "outcome": "By DFT, the molecule splits at another bond first, so only these products are given, as DFT relaxed them from the potential's.", "over_the_free_gas_and_the_bare_film_eV": {"products": {"r²SCAN+rVV10": 0.82, "r²SCAN": 1.24, "rev-vdW-DF2": 1.1, "PBE0-D3(BJ)": 0.72}}, "r²SCAN+rVV10": {"zero-point_energies_to_add_eV": {"products": 0.15}, "bare_film": {"M's_neighbours_Å": "O 1.60, O 1.63, O 1.64, O 1.65", "X's_neighbours_Å": "Si 1.63, Hf 2.09", "angles_at_X_from_M_degrees": [137], "distances_Å": {"M–X": 1.63}, "Bader_charges": {"M": 3.24, "X": -1.51}, "gap_at_Γ_eV": {"r²SCAN+rVV10": 4.76, "PBE0-D3(BJ)": 6.71}}, "products": {"distances_Å": {"M–X": 4.77, "M–Y": 2.24, "Y–H": 2.06, "X–H": 0.97}, "Bader_charges": {"M": 3.15, "X": -1.34, "Y": -0.69, "H": 0.6}, "Y's_neighbours_Å": "Si 2.24, Hf 3.20", "other_bonds_changed": {"made": {"Hf–O(X)": 2}}, "gap_at_Γ_eV": {"r²SCAN+rVV10": 4.93, "PBE0-D3(BJ)": 6.88}}, "atoms_about_M_in_the_products_Å": "Si(M) 0.00 0.00 0.00; O -0.91 1.23 0.29; O 1.03 0.36 -1.17; O 0.77 -0.74 1.21; Br(Y) -1.56 -1.47 -0.68; Si 2.00 -0.59 -2.06; O -0.69 -3.10 1.65; H(H) -1.72 -2.87 -2.18; O 0.56 -4.23 -1.31; Hf 0.90 -3.28 -2.99; O(X) -1.47 -3.53 -2.85; O -3.89 -3.30 -0.32; O 0.12 -2.79 -4.90; O -3.37 -1.99 -4.11; Hf -1.04 -5.65 -1.95; O 0.07 -5.16 -3.72; Hf -3.62 -3.88 -3.78; O -3.11 -5.31 -2.41", "rates": {"25 °C": {"free_energy_of_reaction_eV": 1.43}, "400 °C": {"free_energy_of_reaction_eV": 2.03}, "900 °C": {"free_energy_of_reaction_eV": 2.79}}}}, {"cell": 2, "atoms_M_and_X": [96, 44], "chosen_for": "being typical", "outcome": "By DFT, the molecule splits at another bond first, so only these products are given, as DFT relaxed them from the potential's. M and X stay bonded in the products.", "over_the_free_gas_and_the_bare_film_eV": {"products": {"r²SCAN+rVV10": 1.54, "r²SCAN": 1.96, "rev-vdW-DF2": 1.5, "PBE0-D3(BJ)": 1.52}}, "r²SCAN+rVV10": {"zero-point_energies_to_add_eV": {"products": 0.15}, "bare_film": {"M's_neighbours_Å": "O 1.60, O 1.60, O 1.62, O 1.66", "X's_neighbours_Å": "Si 1.60, Si 1.64", "angles_at_X_from_M_degrees": [131], "distances_Å": {"M–X": 1.6}, "Bader_charges": {"M": 3.25, "X": -1.63}, "gap_at_Γ_eV": {"r²SCAN+rVV10": 4.76, "PBE0-D3(BJ)": 6.71}}, "products": {"distances_Å": {"M–X": 1.94, "M–Y": 2.3, "Y–H": 2.69, "X–H": 0.98}, "Bader_charges": {"M": 3.13, "X": -1.49, "Y": -0.67, "H": 0.66}, "Y's_neighbours_Å": "Si 2.30", "gap_at_Γ_eV": {"r²SCAN+rVV10": 4.25, "PBE0-D3(BJ)": 5.99}}, "atoms_about_M_in_the_products_Å": "Si(M) 0.00 0.00 0.00; O -0.32 -1.56 -0.34; O -1.46 0.42 0.64; O 0.97 -0.35 1.35; O(X) 0.66 1.82 0.17; Br(Y) 0.63 0.37 -2.18; H(H) 0.16 2.38 -0.45; Si 2.35 2.13 0.05; O 2.70 1.78 1.59; O 3.33 1.26 -0.85; O 2.31 3.66 -0.44; O 0.91 3.79 -2.76", "rates": {"25 °C": {"free_energy_of_reaction_eV": 2.14}, "400 °C": {"free_energy_of_reaction_eV": 2.73}, "900 °C": {"free_energy_of_reaction_eV": 3.47}}}}, {"cell": 3, "atoms_M_and_X": [94, 39], "chosen_for": "a low top", "outcome": "The path has one saddle. The lowest minimum before its top is no longer the intact molecule. With the rest of the film held, the reacting atoms have no unstable vibration at the top, so their softest stands in for it, and any rate is rougher. M and X stay bonded in the products.", "over_the_free_gas_and_the_bare_film_eV": {"before the top": {"r²SCAN+rVV10": -0.27, "r²SCAN": 0.12, "rev-vdW-DF2": -0.01, "PBE0-D3(BJ)": -0.3}, "top": {"r²SCAN+rVV10": 0.28, "r²SCAN": 0.67, "rev-vdW-DF2": 0.44, "PBE0-D3(BJ)": 0.26}, "products": {"r²SCAN+rVV10": 0.15, "r²SCAN": 0.52, "rev-vdW-DF2": 0.31, "PBE0-D3(BJ)": 0.07}}, "barrier_eV": {"r²SCAN+rVV10": 0.55, "r²SCAN": 0.55, "rev-vdW-DF2": 0.45, "PBE0-D3(BJ)": 0.57}, "r²SCAN+rVV10": {"zero-point_energies_to_add_eV": {"before the top": 0.13, "top": 0.14, "products": 0.14}, "bare_film": {"M's_neighbours_Å": "O 1.61, O 1.62, O 1.63, O 1.65", "X's_neighbours_Å": "Si 1.61, Hf 1.99", "angles_at_X_from_M_degrees": [109], "distances_Å": {"M–X": 1.61}, "Bader_charges": {"M": 3.23, "X": -1.46}, "gap_at_Γ_eV": {"r²SCAN+rVV10": 4.79, "PBE0-D3(BJ)": 6.72}}, "before the top": {"distances_Å": {"M–X": 1.67, "M–Y": 3.55, "Y–H": 1.88, "X–H": 1.02}, "Bader_charges": {"M": 3.24, "X": -1.46, "Y": -0.58, "H": 0.64}, "Y's_neighbours_Å": "Hf 2.68, Hf 2.96", "other_bonds_changed": {"made": {"Hf–Br(Y)": 2, "Hf–O": 1}}, "gap_at_Γ_eV": {"r²SCAN+rVV10": 4.42, "PBE0-D3(BJ)": 6.18}}, "top": {"distances_Å": {"M–X": 1.73, "M–Y": 2.63, "Y–H": 2.61, "X–H": 0.97}, "Bader_charges": {"M": 3.17, "X": -1.45, "Y": -0.62, "H": 0.67}, "other_bonds_changed": {"made": {"Hf–Br(Y)": 2, "Hf–O": 1}, "parted": {"Hf–O": 1}}, "gap_at_Γ_eV": {"r²SCAN+rVV10": 4.47, "PBE0-D3(BJ)": 6.2}}, "products": {"distances_Å": {"M–X": 1.79, "M–Y": 2.33, "Y–H": 3.2, "X–H": 0.98}, "Bader_charges": {"M": 3.16, "X": -1.44, "Y": -0.65, "H": 0.67}, "Y's_neighbours_Å": "Si 2.33, Hf 2.95", "other_bonds_changed": {"made": {"Hf–Br(Y)": 1, "Hf–O": 1}, "parted": {"Hf–O": 2}}, "gap_at_Γ_eV": {"r²SCAN+rVV10": 4.67, "PBE0-D3(BJ)": 6.44}}, "atoms_about_M_at_the_top_Å": "Si(M) 0.00 0.00 0.00; O 0.04 0.89 1.35; O -1.40 0.55 -0.68; O -0.45 -1.59 0.16; O(X) 1.61 -0.62 -0.07; H(H) 2.33 0.03 -0.17; Br(Y) 1.03 1.20 -2.10; Si -0.91 2.15 1.81; Hf 1.24 -2.74 -0.49; O 2.64 2.31 0.28; O 3.17 0.63 2.29; O 2.28 -3.17 1.04; O -1.14 3.21 -2.18; Hf -1.33 1.72 -3.60; Si 3.58 1.99 1.55; O 0.23 2.44 -4.63", "rates": {"25 °C": {"log10_prefactor_per_s": 12.4, "log10_rate_once_there_per_s": 3.1, "log10_rate_at_1_bar_per_s": -2.4, "its_range_over_the_methods": [-9.0, -2.1], "free_energy_of_reaction_eV": 0.75}, "400 °C": {"log10_prefactor_per_s": 12.7, "log10_rate_once_there_per_s": 8.6, "log10_rate_at_1_bar_per_s": 1.6, "its_range_over_the_methods": [-1.4, 1.7], "free_energy_of_reaction_eV": 1.34}, "900 °C": {"log10_prefactor_per_s": 12.8, "log10_rate_once_there_per_s": 10.5, "log10_rate_at_1_bar_per_s": 3.1, "its_range_over_the_methods": [1.4, 3.1], "free_energy_of_reaction_eV": 2.1}}}, "doubts": ["Some of these results are doubtful; see the notes after them."], "notes_on_the_results": {"doubts": ["The path's stretches weren't all joined by saddles' own descents, so it may have a further hump."]}}, {"cell": 3, "atoms_M_and_X": [101, 34], "chosen_for": "a low top and low products", "outcome": "The path has 2 saddles. The molecule rests on another atom than M, and the barrier includes its move from there, where it may split more easily. M and X stay bonded in the products.", "over_the_free_gas_and_the_bare_film_eV": {"before the top": {"r²SCAN+rVV10": 0.28, "r²SCAN": 0.68, "rev-vdW-DF2": 0.41, "PBE0-D3(BJ)": 0.24}, "top": {"r²SCAN+rVV10": 0.48, "r²SCAN": 0.87, "rev-vdW-DF2": 0.66, "PBE0-D3(BJ)": 0.42}, "products": {"r²SCAN+rVV10": -0.48, "r²SCAN": -0.08, "rev-vdW-DF2": -0.31, "PBE0-D3(BJ)": -0.59}}, "barrier_eV": {"r²SCAN+rVV10": 0.2, "r²SCAN": 0.19, "rev-vdW-DF2": 0.25, "PBE0-D3(BJ)": 0.18}, "r²SCAN+rVV10": {"zero-point_energies_to_add_eV": {"before the top": 0.06, "top": 0.03, "products": 0.16}, "top's_imaginary_wavenumber_with_the_rest_of_the_film_held_per_cm": 235, "each_step's_start,_saddle_and_end_over_the_path's_start,_at_the_search's_settings,_eV": [[0.0, 0.21, -0.08], [-0.08, 0.05, -0.12]], "bare_film": {"M's_neighbours_Å": "O 1.60, O 1.61, O 1.61, O 1.68", "X's_neighbours_Å": "Si 1.60, Si 1.68", "angles_at_X_from_M_degrees": [130], "distances_Å": {"M–X": 1.6}, "Bader_charges": {"M": 3.25, "X": -1.63}, "gap_at_Γ_eV": {"r²SCAN+rVV10": 4.79, "PBE0-D3(BJ)": 6.72}}, "before the top": {"distances_Å": {"M–X": 1.6, "M–Y": 3.41, "Y–H": 1.44, "X–H": 2.67}, "Bader_charges": {"M": 3.25, "X": -1.64, "Y": -0.13, "H": 0.2}, "Y's_neighbours_Å": "H 1.44, Hf 2.85", "other_bonds_changed": {"made": {"Hf–Br(Y)": 1}}, "gap_at_Γ_eV": {"r²SCAN+rVV10": 4.8, "PBE0-D3(BJ)": 6.73}}, "top": {"distances_Å": {"M–X": 1.63, "M–Y": 3.36, "Y–H": 1.47, "X–H": 1.6}, "Bader_charges": {"M": 3.24, "X": -1.6, "Y": -0.29, "H": 0.3}, "other_bonds_changed": {"made": {"Hf–Br(Y)": 1}}, "gap_at_Γ_eV": {"r²SCAN+rVV10": 4.76, "PBE0-D3(BJ)": 6.59}}, "products": {"distances_Å": {"M–X": 1.85, "M–Y": 2.27, "Y–H": 3.01, "X–H": 1.0}, "Bader_charges": {"M": 3.15, "X": -1.53, "Y": -0.69, "H": 0.66}, "Y's_neighbours_Å": "Si 2.27", "gap_at_Γ_eV": {"r²SCAN+rVV10": 4.9, "PBE0-D3(BJ)": 6.69}}, "atoms_about_M_at_the_top_Å": "Si(M) 0.00 0.00 0.00; O -1.04 -0.93 -0.78; O 0.27 1.53 -0.40; O(X) -0.50 0.08 1.55; O 1.54 -0.41 -0.53; H(H) 0.60 -0.66 2.44; Si -1.88 -0.27 2.49; Br(Y) 1.39 -1.89 2.39; O -3.05 0.67 1.88; O -2.05 -1.84 2.50; O -0.11 2.30 3.43; O -1.48 0.22 3.99; O 1.08 -4.76 2.27; O 2.67 -1.10 4.97; O 3.77 -2.94 3.44; Hf 2.34 -3.22 4.85", "rates": {"25 °C": {"log10_prefactor_per_s": 13.1, "log10_rate_once_there_per_s": 9.7, "log10_rate_at_1_bar_per_s": -3.6, "its_range_over_the_methods": [-10.2, -2.5], "free_energy_of_reaction_eV": 0.13}, "400 °C": {"log10_prefactor_per_s": 12.9, "log10_rate_once_there_per_s": 11.3, "log10_rate_at_1_bar_per_s": 1.3, "its_range_over_the_methods": [-1.6, 1.8], "free_energy_of_reaction_eV": 0.73}, "900 °C": {"log10_prefactor_per_s": 12.8, "log10_rate_once_there_per_s": 11.9, "log10_rate_at_1_bar_per_s": 3.2, "its_range_over_the_methods": [1.5, 3.4], "free_energy_of_reaction_eV": 1.5}}}, "doubts": ["Some of these results are doubtful; see the notes after them."], "notes_on_the_results": {"doubts": ["The path's stretches weren't all joined by saddles' own descents, so it may have a further hump."]}}], "run_times": ["r²SCAN+rVV10 relaxation of the film alone, in VASP, 3 runs (108 atoms): 361 to 947 s each on 16 vCPUs (AMD EPYC).", "a search for the reaction's paths with the learned potential PET-MAD and D3(BJ), 3 runs (110 atoms): 8,277 to 9,980 s each on 8 vCPUs (AMD EPYC).", "r²SCAN+rVV10 search for the saddle and its two sides, in VASP, with the learned potential PET-MAD choosing the steps, 6 runs (110 atoms): 2,083 to 10,147 s each on 16 vCPUs (AMD EPYC).", "r²SCAN+rVV10 relaxation of the products, in VASP, with the learned potential PET-MAD choosing the steps, 6 runs (110 atoms): 243 to 422 s each on 16 vCPUs (AMD EPYC, Intel Xeon).", "single points in r²SCAN+rVV10, then rev-vdW-DF2, then r²SCAN, then PBE0-D3(BJ), in VASP, 15 runs (2 to 110 atoms): 338 to 3,446 s each on 16 vCPUs (AMD EPYC, Intel Xeon).", "r²SCAN+rVV10 vibrations of the reacting atoms, by finite differences, in VASP, 16 runs (108 to 110 atoms): 620 to 2,429 s each on 16 vCPUs (AMD EPYC, Intel Xeon).", "r²SCAN+rVV10 single points with no spin, opposed spins and as a triplet, in VASP, 8 runs (110 atoms): 1,463 to 1,821 s each on 16 vCPUs (AMD EPYC, Intel Xeon).", "r²SCAN+rVV10 relaxation of the film once the gas is taken out, in VASP, with the learned potential PET-MAD choosing the steps, 5 runs (108 atoms): 381 to 867 s each on 16 vCPUs (AMD EPYC, Intel Xeon).", "r²SCAN+rVV10 relaxation and vibrations of the free gas, in VASP (2 atoms): 370 s on 16 vCPUs (AMD EPYC)."]}